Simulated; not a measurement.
{"material": "amorphous Ge₅₀Ga₁₆S₃₄", "nominal_atomic_percent": {"Ga": 16.0, "Ge": 50.0, "S": 34.0}, "how_its_cells_were_made": "A learned potential (a NEP) cooled 6 melts of about 100 atoms (starting temperature 1200 K) at 0.7 K/ps, under 0.3 GPa, and another, PET-MAD, annealed them. VASP, in r²SCAN+rVV10 without spin, then relaxed each glass's atoms and volume at 0 K. The melts were cooled under a load, which was chosen to bring six trial glasses near their measured densities. So fast a quench leaves more disorder than a real glass has, and the composition may really crystallise or unmix.", "cell": "Number 5 of 6. One cell's values scatter about the glass's.", "atoms_in_the_cell": {"Ga": 16, "Ge": 50, "S": 34}, "structure": {"method": "A learned potential's quench, last relaxed in r²SCAN+rVV10 by our DFT code.", "cubic_cell_side_angstrom": 13.14, "positions_angstrom": {"Ga": [[13.1, 4.54, 8.88], [5.52, 6.67, 4.84], [5.64, 13.05, 4.97], [4.28, 2.12, 0.48], [6.16, 2.59, 8.21], [3.26, 4.41, 3.29], [10.42, 3.51, 11.74], [6.22, 3.26, 5.14], [6.87, 4.29, 11.22], [1.2, 6.35, 6.14], [6.29, 5.63, 7.91], [1.55, 7.68, 10.16], [13.07, 0.9, 11.56], [3.54, 7.33, 13.09], [8.68, 10.84, 10.29], [6.96, 0.62, 12.71]], "Ge": [[4.52, 11.12, 0.11], [12.78, 8.4, 11.44], [2.13, 1.84, 6.02], [7.11, 6.65, 11.35], [0.43, 11.31, 6.82], [9.42, 6.35, 1.58], [10.94, 10.26, 0.76], [1.0, 1.86, 1.77], [3.84, 9.54, 7.46], [1.88, 1.65, 8.5], [0.78, 12.52, 1.67], [3.97, 10.25, 2.56], [10.92, 1.54, 8.15], [1.2, 5.26, 0.01], [12.95, 2.86, 3.81], [7.77, 7.19, 9.04], [3.53, 9.1, 9.95], [1.0, 2.83, 12.64], [2.51, 8.39, 5.68], [7.77, 10.08, 2.78], [5.25, 8.19, 11.59], [9.15, 7.32, 12.42], [11.84, 13.04, 6.33], [2.09, 11.53, 3.51], [6.53, 9.75, 12.99], [10.94, 7.0, 10.75], [5.82, 0.28, 8.88], [11.91, 10.69, 11.62], [2.82, 11.76, 7.26], [1.61, 4.15, 5.11], [3.25, 12.97, 5.18], [10.23, 9.86, 5.5], [10.79, 9.61, 7.87], [6.32, 9.94, 6.94], [10.16, 7.24, 8.44], [8.96, 9.78, 12.49], [7.91, 9.14, 5.1], [9.22, 1.15, 5.31], [11.29, 8.08, 1.89], [3.4, 12.97, 9.31], [10.39, 12.15, 4.49], [0.12, 7.52, 0.51], [10.24, 0.93, 1.08], [11.92, 8.65, 4.18], [0.81, 9.95, 4.83], [10.35, 5.54, 6.38], [9.27, 3.09, 2.04], [2.99, 11.29, 11.21], [11.48, 12.18, 2.2], [0.82, 11.85, 12.37]], "S": [[6.5, 8.43, 1.72], [10.62, 2.97, 4.02], [3.9, 8.1, 3.87], [11.82, 3.67, 7.24], [7.75, 6.91, 5.15], [4.61, 2.47, 6.5], [10.74, 4.38, 0.74], [2.0, 8.77, 0.86], [7.1, 1.45, 4.01], [4.46, 6.1, 6.73], [12.21, 6.51, 5.03], [2.01, 3.74, 9.16], [5.83, 11.19, 3.59], [13.01, 0.81, 9.23], [6.97, 12.57, 10.68], [10.78, 1.21, 11.92], [5.28, 4.16, 9.57], [6.72, 12.27, 7.01], [2.54, 5.97, 11.41], [3.28, 5.28, 1.15], [3.05, 2.32, 11.85], [7.62, 3.86, 6.89], [8.46, 12.74, 0.81], [7.04, 9.42, 9.08], [6.48, 2.85, 13.06], [0.46, 6.68, 8.29], [9.87, 11.58, 8.55], [0.2, 0.89, 4.91], [8.76, 3.53, 10.26], [12.09, 4.92, 10.94], [3.22, 2.16, 2.54], [5.58, 4.74, 3.52], [12.96, 9.92, 8.44], [5.14, 0.02, 0.89]]}}, "density": {"method": "The volume that VASP's r²SCAN+rVV10 gave after the learned potential's quench.", "known_error": "It was about 4% under the measured density in 32 chalcogenide glasses and films.", "g_per_cm3": 4.27}, "thermal_conductivity": {"method": "Calculated by the harmonic theory of Allen and Feldman, in r²SCAN+rVV10 without spin, by our plane-wave PAW DFT code. That relaxed the cell's atoms again at its volume, to 0.003 eV/Å, and found its force constants by perturbation theory, at 420 eV and Γ. They were interpolated to 4×4×4 wavevectors, with the long-ranged forces of the Born charges. A mode's diffusivity sums its couplings to the others by the heat flux, and we gave that sum's delta function a Gaussian's standard deviation of 0.62 meV, which is four spacings of the lower half of the modes. The modes have Bose–Einstein statistics, and the structure is frozen at every temperature. Anharmonicity, the long free paths of sound waves, any electrons' heat and a film's interfaces are left out.", "known_error": "It usually reads low, and it failed its check on changes. For about 35 chalcogenide glasses and films at room temperature, it gave a median of about 0.75 of the measured value, and 0.6 to 1.15 for eight in ten. Most bulk selenides read about 0.7, as did Ge₂Sb₂Te₅, the best-measured film, while one laboratory's films and two Te-rich glasses mostly read high. It followed the changes among bulk Ge–Ga–Se glasses, but among like tellurides it did worse than assuming none. Other temperatures are unchecked, and many such glasses soften or crystallise below 600 K.", "at_300_k_w_per_m_k": 0.321, "along_x_y_and_z_at_300_k_w_per_m_k": [0.3, 0.346, 0.317], "by_temperature_w_per_m_k": {"100 K": 0.259, "150 K": 0.292, "200 K": 0.308, "250 K": 0.316, "300 K": 0.321, "400 K": 0.326, "500 K": 0.328, "600 K": 0.33}}, "dielectric_response": {"method": "Perturbation theory in r²SCAN+rVV10 by our DFT code, on one shifted k-point, with the ions' part from the harmonic modes at Γ. One soft mode can dominate that part in a cell.", "known_error": "These weren't checked against measurements, and defect levels in a quenched cell's gap can inflate them. In 99 chalcogenide cells the electronic constant was a median 6% above that of a method in VASP, and the static one 9%. In this cell, the program warned that the k-points may be too few for this response.", "electronic_dielectric_constant": 15.8, "static_dielectric_constant": 23.6, "mean_born_charges_e": {"Ga": 2.66, "Ge": 0.75, "S": -2.36}}, "run_times": ["r²SCAN+rVV10 relaxation, perturbation theory with a field and Allen–Feldman sums in our DFT code (100 atoms): 816 s on 16 vCPUs (AMD EPYC)."]}